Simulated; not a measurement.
{"material": "amorphous SiO₂/largely crystalline HfO₂ with an oxide layer of 50% Lu and 50% Tl", "family": "dipole layers between amorphous silica and largely crystalline hafnia", "design": {"dopant": "Tl", "codopant": "Lu", "share": 50}, "added_cations_1e14_per_cm2": {"Lu": 3.63, "Tl": 3.63}, "method": "Learned potentials made this structure. NEP89 quenched the two films, and PET-MAD relaxed them, and then, with every mass set to 25 u, melted the middle of the stack at 5000 K, held it at 3200 K for 4.5 ps, cooled it to 1400 K in 9 ps and then to 100 K, and relaxed it. r²SCAN at 500 eV (PAW, Γ point, dipole correction) then relaxed it for up to 12 steps, towards 0.12 eV/Å. Atoms tagged 0 stayed where the potentials put them, and those tagged 2 moved as one body. The undoped stacks' and crystalline oxides' values were calculated beforehand in the DFT code, with the same PAW files. A threshold shift is the vacuum step of a blank, which is the same stack with a layer of HfO₂, less this stack's.", "check_against_measurements": "This method missed its check: for six elements, differences between mean shifts were 0.32 V off, where 0.25 was allowed and predicting no change gives 0.44. That supports a large change's direction, and not its size. The other quantities are unchecked. No measured shift was compared for Lu. No measured shift was compared for Tl.", "limits": "There is no silicon channel, gate metal or fixed charge, and the layer was put at the interface by hand. The potentials have no explicit long-range electrostatics. PET-MAD's energies favour large dipoles more than r²SCAN's do, so it probably exaggerates differences between layers. The slab's free faces can set its gap. The melt's height is fixed by an assumed volume for each oxide, which the added thickness mostly repeats.", "note": "This is one small glass. Its step scatters from glass to glass by 0.6 to 1.2 V, depending on the layer, so only the mean of many is a prediction. A state's shares are as the DFT code divides it among the atoms, and another division would give other shares.", "zero_of_the_shifts": "The blank only adds HfO₂ to HfO₂, which should shift nothing, yet its vacuum step lies 0.26 ± 0.05 V from that of the stack with no layer, for an unknown cause. So the zero of these shifts is unsure by about that much, and those from the blank were mostly more negative than the measured ones.", "threshold_shift_of_all_cells_V": {"mean": -0.734, "standard_error": 0.084, "cells": 125, "mean_from_the_stack_with_no_layer": -0.454}, "r2SCAN": {"vacuum_step_hafnia_less_silica_eV": -1.018, "slab_gap_eV": 3.766, "highest_filled_state_shares": {"O": 0.7, "Si": 0.01, "Hf": 0.03, "Lu": 0.01, "Tl": 0.25}, "lowest_empty_state_shares": {"O": 0.34, "Si": 0.02, "Hf": 0.05, "Lu": 0.03, "Tl": 0.56}, "threshold_shift_V": -0.072, "largest_force_left_eV_per_angstrom": 0.065, "dopants": {"Lu": {"effective_coordination_number": 4.94, "oxygen_bond_angstrom": 2.192, "share_of_its_oxygens_on_Si": 0.74, "share_of_its_oxygens_on_Hf": 0.42}, "Tl": {"effective_coordination_number": 3.77, "oxygen_bond_angstrom": 2.695, "share_of_its_oxygens_on_Si": 0.79, "share_of_its_oxygens_on_Hf": 0.37}}, "Si_O_Si_bridges": 40, "oxygens_on_one_Si": 16, "O_O_bonds": 0}, "structure_from_the_learned_potentials": {"cell_angstrom": [10.5, 10.5, 29.0], "elements": "O O O Si O O Si Si O O O O O O Si O O Si Si O O O Si O O Si Si Si Si O O O Si Si O O O O O O O O O Si O Si O O O O O O Si Si Si O Si O Si O Si O O Si O Si Si O O O O O O O Hf Hf O O O Hf O O O Hf O Hf Hf O O O O Hf O Hf O O Hf O Hf O Hf O O Hf O Hf O O O O O O Hf O O O O Hf Hf Hf O O O O O Hf O Hf O O O Hf Hf Hf O O Hf O Hf O O O O O O Lu O O Lu Tl O O Tl Lu Lu Tl O O O Tl", "tags": "0101010001001100011110011111000000101000011100110011001110000000111100112121111221111222211111112111122221221222211122112221111212112112212211211111111111111111", "positions_angstrom": [[1.491, 1.993, 8.722], [2.3, 4.323, 10.087], [9.067, 2.102, 5.216], [3.549, 0.919, 11.295], [9.126, 8.83, 7.373], [2.052, 3.966, 14.447], [10.117, 4.784, 8.097], [3.852, 3.66, 6.385], [1.049, 8.034, 7.44], [4.499, 8.336, 10.224], [8.272, 7.332, 5.373], [5.706, 0.946, 7.943], [7.779, 1.683, 9.939], [0.434, 10.116, 8.822], [5.2, 6.271, 6.999], [8.322, 10.027, 5.178], [3.523, 3.583, 7.945], [0.999, 0.8, 9.734], [1.45, 5.683, 10.288], [8.442, 1.965, 12.514], [9.147, 7.641, 12.282], [2.605, 4.09, 5.472], [10.39, 8.672, 8.376], [2.244, 0.174, 10.596], [6.949, 8.327, 11.162], [8.824, 1.212, 11.164], [5.793, 9.293, 10.47], [5.994, 2.002, 15.793], [1.323, 4.971, 5.847], [8.034, 4.657, 5.57], [4.728, 7.453, 5.994], [4.507, 6.543, 8.447], [7.152, 0.854, 8.694], [3.943, 8.838, 6.289], [0.427, 6.134, 14.998], [4.949, 4.838, 6.295], [10.433, 5.164, 9.654], [9.481, 3.463, 7.394], [6.614, 1.457, 5.497], [8.233, 0.871, 7.475], [0.058, 4.29, 5.108], [6.788, 9.878, 9.324], [1.192, 6.11, 11.796], [3.591, 7.715, 9.039], [1.112, 4.947, 7.475], [1.286, 8.006, 5.828], [10.351, 1.502, 10.654], [3.721, 2.2, 10.276], [4.82, 10.1, 5.863], [6.773, 6.34, 7.26], [4.647, 2.182, 14.979], [9.598, 8.109, 9.744], [9.26, 3.594, 5.776], [5.319, 1.043, 6.352], [2.743, 3.014, 9.236], [3.201, 1.178, 12.847], [0.712, 9.965, 14.846], [9.29, 6.03, 7.458], [9.034, 8.709, 5.749], [0.013, 8.662, 5.1], [8.076, 6.075, 6.377], [2.578, 8.879, 5.439], [1.52, 6.485, 5.35], [8.101, 0.973, 5.852], [4.985, 0.029, 11.245], [0.556, 4.503, 14.776], [8.619, 8.52, 11.043], [2.22, 6.999, 9.588], [3.565, 8.89, 7.868], [4.25, 2.17, 5.956], [0.172, 0.962, 14.502], [8.8, 10.102, 11.349], [6.981, 5.348, 23.194], [7.616, 4.123, 20.117], [4.269, 5.585, 23.294], [4.144, 5.303, 19.428], [1.878, 10.341, 15.985], [2.88, 8.55, 18.535], [2.485, 3.654, 19.775], [4.386, 1.682, 23.333], [8.293, 0.233, 23.336], [5.922, 0.265, 19.813], [5.486, 5.204, 17.724], [9.586, 8.795, 19.637], [0.654, 1.558, 17.936], [7.051, 7.275, 22.508], [1.487, 3.541, 21.725], [5.348, 7.298, 23.727], [0.067, 3.465, 23.313], [0.193, 7.145, 20.148], [0.134, 3.638, 16.111], [1.182, 3.717, 17.892], [1.526, 9.205, 13.626], [1.848, 10.325, 18.112], [8.408, 1.259, 20.971], [2.736, 5.462, 17.859], [9.644, 9.055, 23.129], [2.636, 6.418, 20.351], [3.862, 2.061, 18.822], [8.084, 5.183, 17.807], [9.69, 1.526, 19.323], [8.11, 8.033, 23.901], [8.396, 6.158, 21.363], [9.26, 5.085, 22.888], [5.776, 1.932, 21.901], [4.624, 9.101, 19.477], [2.8, 2.091, 22.252], [4.98, 5.372, 21.479], [5.149, 7.102, 19.362], [2.415, 4.997, 22.731], [3.064, 10.474, 23.493], [8.568, 8.988, 21.419], [6.471, 3.853, 21.746], [3.964, 0.172, 17.987], [3.422, 9.345, 21.178], [0.396, 8.503, 17.852], [10.343, 6.745, 23.374], [4.259, 8.912, 22.963], [6.692, 6.923, 17.785], [6.825, 0.297, 17.953], [4.717, 3.632, 23.808], [5.577, 10.492, 23.454], [8.104, 3.272, 22.792], [8.044, 2.044, 18.206], [10.117, 3.556, 19.198], [9.266, 5.448, 19.566], [5.193, 3.477, 19.656], [9.471, 1.777, 22.67], [10.063, 8.833, 15.156], [0.292, 0.327, 23.281], [8.648, 10.193, 18.537], [6.867, 3.684, 18.262], [6.913, 0.092, 21.828], [1.65, 6.985, 18.671], [0.457, 10.236, 19.864], [2.962, 7.325, 23.189], [1.773, 0.195, 21.76], [6.12, 8.9, 17.901], [1.379, 6.802, 21.982], [5.884, 8.746, 21.56], [0.38, 1.877, 21.175], [0.097, 5.011, 21.306], [0.921, 8.771, 22.097], [7.574, 7.298, 16.066], [8.419, 7.343, 18.794], [9.645, 7.181, 16.526], [6.683, 0.514, 15.891], [5.617, 2.166, 17.449], [2.574, 1.933, 14.848], [7.423, 9.036, 14.277], [9.917, 4.087, 13.699], [7.191, 3.048, 15.521], [3.948, 9.409, 13.877], [9.024, 2.374, 14.502], [0.464, 7.416, 13.233], [8.57, 4.813, 11.708], [0.183, 5.718, 17.949], [2.607, 0.896, 19.857], [2.855, 2.693, 17.209], [4.109, 5.169, 15.395]]}, "structure_after_r2SCAN": {"cell_angstrom": [10.5, 10.5, 29.0], "elements": "O O O Si O O Si Si O O O O O O Si O O Si Si O O O Si O O Si Si Si Si O O O Si Si O O O O O O O O O Si O Si O O O O O O Si Si Si O Si O Si O Si O O Si O Si Si O O O O O O O Hf Hf O O O Hf O O O Hf O Hf Hf O O O O Hf O Hf O O Hf O Hf O Hf O O Hf O Hf O O O O O O Hf O O O O Hf Hf Hf O O O O O Hf O Hf O O O Hf Hf Hf O O Hf O Hf O O O O O O Lu O O Lu Tl O O Tl Lu Lu Tl O O O Tl", "tags": "0101010001001100011110011111000000101000011100110011001110000000111100112121111221111222211111112111122221221222211122112221111212112112212211211111111111111111", "positions_angstrom": [[1.491, 1.993, 8.722], [2.319, 4.289, 10.07], [9.067, 2.102, 5.216], [3.647, 0.89, 11.195], [9.126, 8.83, 7.373], [2.444, 4.029, 13.989], [10.117, 4.784, 8.097], [3.852, 3.66, 6.385], [1.049, 8.034, 7.44], [4.515, 8.315, 10.208], [8.272, 7.332, 5.373], [5.706, 0.946, 7.943], [7.779, 1.658, 9.95], [0.44, 10.107, 8.826], [5.2, 6.271, 6.999], [8.322, 10.027, 5.178], [3.523, 3.583, 7.945], [1.028, 0.788, 9.726], [1.47, 5.642, 10.243], [8.514, 1.926, 12.513], [9.179, 7.612, 12.215], [2.605, 4.09, 5.472], [10.39, 8.672, 8.376], [2.305, 0.173, 10.538], [6.977, 8.264, 11.065], [8.854, 1.182, 11.151], [5.838, 9.251, 10.384], [6.405, 2.125, 15.445], [1.323, 4.971, 5.847], [8.034, 4.657, 5.57], [4.728, 7.453, 5.994], [4.507, 6.543, 8.447], [7.152, 0.854, 8.694], [3.943, 8.838, 6.289], [0.749, 6.105, 14.671], [4.949, 4.838, 6.295], [10.442, 5.142, 9.647], [9.481, 3.463, 7.394], [6.614, 1.457, 5.497], [8.233, 0.871, 7.475], [0.058, 4.29, 5.108], [6.836, 9.829, 9.236], [1.257, 6.044, 11.75], [3.586, 7.71, 9.034], [1.112, 4.947, 7.475], [1.286, 8.006, 5.828], [10.38, 1.47, 10.648], [3.78, 2.191, 10.209], [4.82, 10.1, 5.863], [6.773, 6.34, 7.26], [5.072, 2.304, 14.616], [9.627, 8.062, 9.712], [9.26, 3.594, 5.776], [5.319, 1.043, 6.352], [2.753, 2.991, 9.22], [3.403, 1.126, 12.755], [1.048, 10.001, 14.509], [9.29, 6.03, 7.458], [9.034, 8.709, 5.749], [0.013, 8.662, 5.1], [8.076, 6.075, 6.377], [2.578, 8.879, 5.439], [1.52, 6.485, 5.35], [8.101, 0.973, 5.852], [5.081, 0.028, 11.102], [0.939, 4.494, 14.368], [8.637, 8.483, 10.982], [2.219, 6.979, 9.555], [3.565, 8.89, 7.868], [4.25, 2.17, 5.956], [0.481, 0.987, 14.253], [8.81, 10.065, 11.29], [7.497, 5.349, 22.757], [8.109, 4.132, 19.659], [4.785, 5.586, 22.857], [4.662, 5.313, 18.998], [2.293, 10.326, 15.579], [3.393, 8.537, 18.102], [2.989, 3.652, 19.349], [4.902, 1.684, 22.896], [8.809, 0.235, 22.899], [6.434, 0.274, 19.34], [5.973, 5.224, 17.3], [10.102, 8.795, 19.21], [1.192, 1.568, 17.535], [7.567, 7.277, 22.071], [2.003, 3.542, 21.288], [5.864, 7.299, 23.29], [0.583, 3.467, 22.876], [0.696, 7.153, 19.729], [0.666, 3.584, 15.73], [1.691, 3.762, 17.513], [1.77, 9.25, 13.236], [2.326, 10.303, 17.706], [8.919, 1.262, 20.533], [3.235, 5.47, 17.442], [10.16, 9.057, 22.692], [3.148, 6.42, 19.921], [4.345, 2.067, 18.43], [8.591, 5.218, 17.378], [10.204, 1.535, 18.894], [8.626, 8.035, 23.464], [8.912, 6.16, 20.926], [9.775, 5.086, 22.451], [6.292, 1.933, 21.464], [5.121, 9.12, 19.023], [3.316, 2.093, 21.815], [5.496, 5.374, 21.042], [5.659, 7.131, 18.932], [2.931, 4.999, 22.294], [3.58, 10.476, 23.056], [9.084, 8.99, 20.982], [6.987, 3.855, 21.309], [4.391, 0.182, 17.536], [3.944, 9.341, 20.738], [0.9, 8.506, 17.458], [10.858, 6.746, 22.937], [4.775, 8.913, 22.526], [7.162, 6.932, 17.371], [7.365, 0.311, 17.512], [5.232, 3.634, 23.371], [6.093, 10.494, 23.017], [8.62, 3.274, 22.355], [8.572, 2.066, 17.744], [10.609, 3.557, 18.781], [9.751, 5.435, 19.152], [5.689, 3.487, 19.218], [9.987, 1.778, 22.233], [10.427, 8.859, 14.883], [0.808, 0.329, 22.844], [9.169, 10.207, 18.102], [7.361, 3.7, 17.766], [7.429, 0.094, 21.391], [2.158, 6.987, 18.255], [0.958, 10.246, 19.45], [3.478, 7.327, 22.752], [2.289, 0.197, 21.323], [6.603, 8.937, 17.403], [1.895, 6.804, 21.545], [6.4, 8.748, 21.123], [0.892, 1.886, 20.739], [0.608, 5.007, 20.866], [1.437, 8.773, 21.66], [8.003, 7.254, 15.639], [8.916, 7.373, 18.343], [10.062, 7.152, 16.213], [7.324, 0.756, 15.423], [6.066, 2.104, 17.094], [2.92, 2.04, 14.646], [7.548, 8.995, 14.012], [10.208, 4.013, 13.432], [7.503, 3.326, 15.398], [4.142, 9.336, 13.773], [9.342, 2.351, 14.426], [0.597, 7.506, 13.029], [8.585, 4.784, 11.75], [0.685, 5.707, 17.562], [3.118, 0.88, 19.457], [3.368, 2.747, 16.802], [4.684, 5.083, 14.88]]}, "run_times": ["melt and quench of 2 cells with the learned potential PET-MAD, 64 runs (160 atoms): 1,968 to 5,215 s each on 4 vCPUs (AMD EPYC, Intel Xeon).", "r²SCAN relaxation, 125 runs (160 atoms): 128 to 1,288 s each on 16 vCPUs (AMD EPYC, Intel Xeon).", "HSE06 single point, 4 runs (160 atoms): 514 to 918 s each on 16 vCPUs (AMD EPYC, Intel Xeon)."]}